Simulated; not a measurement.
{"formula": "CsTmO2", "space_group": "R-3m", "property": "effective masses", "method": {"name": "r²SCAN without spin–orbit coupling or phonons, as the bare bands' conductivity masses, averaged over each edge's carriers at 300 K", "program": "Our DFT code and BoltzTraP2 26.3.1", "known_error": "We have no test with 4f electrons in the core, and in our tests against HSE06 with spin–orbit coupling, r²SCAN's mean masses were 8% off for the electrons of 12 semiconductors and 13% off for the holes of nine, which were mostly too light."}, "notes": ["A carrier's mass is the harmonic mean over directions.", "The distance to the next band is the least at one k-point, among the states within 0.1 eV of the edge.", "Real 4f levels, which are left out, can lie within the gap, and then take the place of a band edge.", "Coordinates of k are in the reciprocal axes of the conventional cell.", "The remaining notes are on the crystal's structure and ground state.", "Tm is calculated as trivalent, with its 4f electrons held in the core, so their moment and levels are left out. Its PAW file is pslibrary's, regenerated with an added f projector that was set by agreement with VASP.", "Tm's empty 4f level may really lie below the conduction band, and narrow the gap.", "The gap in r²SCAN is usually too narrow, unless a real 4f level lies inside it."], "structure": {"cell": {"a": 3.471, "c": 20.444}, "sites": [["Cs", "3a", 0, 0, 0], ["Tm", "3b", 0, 0, 0.5], ["O", "6c", 0, 0, 0.2205]], "relaxed_in": "r²SCAN", "starting_structure": "a calculated one from the Alexandria database"}, "values": {"electron_mass_mₑ": 0.47, "electron_masses_by_direction_mₑ": {"in the ab plane": 0.37, "along c": 0.94}, "electron_density_of_states_mass_mₑ": 1.2, "effective_density_of_conduction_states_at_300_K_per_cm3": 3.3e+19, "conduction_bottom_at": "zone-boundary point k = (0, 0.5, 1)", "distance_to_the_next_conduction_band_eV": 2.77, "hole_mass_mₑ": 1.9, "hole_masses_by_direction_mₑ": {"in the ab plane": 2.8, "along c": 1.2}, "hole_density_of_states_mass_mₑ": 2.5, "effective_density_of_valence_states_at_300_K_per_cm3": 9.9e+19, "valence_top_at": "Γ", "distance_to_the_next_valence_band_eV": 0.06}, "ground_state": {"method": "r²SCAN", "program": "our DFT code", "energy_above_hull_meV_per_atom": 0, "magnetic_order_without_4f_moments": "none"}, "run_times": {"this_property": ["Our DFT code, r²SCAN single point with band energies, 6 runs (4 atoms, 196 k-points): from 9 s (bands at 88 k-points) to 21 s (bands at 320 k-points) on 4 vCPUs (Intel Xeon), summing to 79 s.", "BoltzTraP2, band interpolation and Boltzmann transport (4 atoms, 4 bands, 665 irreducible k-points): 34 s on 4 vCPUs (AMD EPYC).", "Together these used 7.5 vCPU-minutes."]}}